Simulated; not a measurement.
{"formula": "SrBe2N2", "space_group": "I4/mcm", "property": "point defect", "of": {"defect": "Be vacancy"}, "method": {"name": "r²SCAN supercell at one k-point, searched from several starting structures in PBEsol, corrected for its size, and set against HSE06's band edges", "program": "VASP 6.6.1, with our DFT code for the band edges and the permittivity, and pydefect 0.10.1 for the correction"}, "notes": ["Charges from +4 to −2 were calculated, in a supercell of 80 atoms whose images lie 10.9 Å apart. There, at one mean-value k-point, away from Γ, VASP relaxed 26 defect structures with PBEsol, and then, with r²SCAN, the best at each charge that the defect held. A relaxation stops, often at its first step in the second functional, once it is predicted to gain under 4 meV more in the first or 8 meV in the second, and that gain is counted. One that runs out of steps may have up to 50 meV left. The size correction (after Kumagai and Oba) uses a static permittivity of 10.3 to 15.2 by axis.", "N₂ is taken as no richer than at 1000 K and 1 bar, and all else is at 0 K.", "The remaining notes are on the crystal's structure and ground state.", "The gap in r²SCAN is typically 20 to 30% too narrow, by our tests."], "caution": "Some of these results are doubtful; see the notes after them.", "structure": {"cell": {"a": 5.598, "c": 7.564}, "sites": [["Sr", "4a", 0, 0, 0.25], ["Be", "8h", 0.127, 0.627, 0], ["N", "8h", 0.3321, 0.8321, 0]], "relaxed_in": "r²SCAN", "starting_structure": "a measured one from the Crystallography Open Database"}, "values": {"host_band_gap_eV": 3.06, "stable_charges": null, "transition_levels": [{"charges": "+4/+3", "above_valence_band_eV": 0.09, "below_conduction_band_eV": 2.98}, {"charges": "+3/+2", "above_valence_band_eV": null, "below_conduction_band_eV": null}, {"charges": "+2/0", "above_valence_band_eV": null, "below_conduction_band_eV": null}, {"charges": "0/-1", "above_valence_band_eV": 1.44, "below_conduction_band_eV": 1.62}, {"charges": "-1/-2", "above_valence_band_eV": 1.81, "below_conduction_band_eV": 1.25}], "formation_energy_with_fermi_level_at_valence_band_top_eV": {"+4": 0.99, "+3": 1.08, "+2": null, "0": 3.3, "-1": 4.74, "-2": 6.55}, "formation_energy_with_fermi_level_in_mid_gap_eV": 3.21, "growth_for_these_energies": {"favours_the_defect": "most", "chemical_potentials_from_elements_at_0_K_eV": {"Be": -1.75}, "in_equilibrium_with": ["N₂ gas at 1000 K and 1 bar", "solid Sr₂BeN₂ (structure by analogy)"]}, "opposite_growth": {"chemical_potentials_from_elements_at_0_K_eV": {"Be": -0.05}, "in_equilibrium_with": ["solid Be₃N₂ from the Materials Project", "solid SrBe₁₃ from the Materials Project"], "adds_to_formation_energy_eV": 1.7}, "unpaired_electrons": {"+4": 0, "+3": 1, "+2": 0, "0": 2, "-1": 1, "-2": 0}, "capture_of_a_carrier": {"charge_before": 0, "captures": "electron", "zero_phonon_line_eV": 1.62, "relaxation_energy_eV": 0.54, "mean_phonon_energy_meV": 58, "huang_rhys_factor": 9.2, "classical_barrier_to_nonradiative_capture_eV": 0.55, "emission_peak_if_radiative_eV": 1.09, "emission_width_at_300_K_eV": 0.46}}, "ground_state": {"method": "r²SCAN", "program": "our DFT code", "energy_above_hull_meV_per_atom": 0, "magnetic_order": "none"}, "notes_on_the_results": {"notes": ["Aligned by the mean electrostatic potential, HSE06's valence-band top lies 0.67 eV below r²SCAN's, and its conduction-band bottom 0.07 eV above r²SCAN's, whose gap is 2.33 eV with the supercell's settings. Unless it is said below, a deep level stays put while those edges move, so its depth changes by that edge's shift.", "At a charge of −2, its 3 nearest N (at first 1.62 to 1.67 Å away) move about 0.2 Å outwards. At a charge of −1, with one unpaired electron and 59% of the atoms' spin on one N, its 3 nearest N (at first 1.62 to 1.67 Å away) move about 0.2 Å outwards. At a charge of 0, with two unpaired electrons and 59% of the atoms' spin on two N, its 3 nearest N (at first 1.62 to 1.67 Å away) move about 0.15 Å outwards. At a charge of +3, with one unpaired electron and 63% of the atoms' spin on one N, one N atom nearby moves 1.7 Å, into the empty site, and then has 2 N at 1.45 Å. At a charge of +4, one N atom nearby moves 1.8 Å, into the empty site, and then has 2 N at 1.35 Å.", "At a charge of 0 the defect can capture an electron from the conduction-band bottom, which frees 1.62 eV. The atoms then move, by 2.3 amu^½ Å in mass-weighted distance, and give 0.54 eV to phonons, so the emission peaks at 1.09 eV. Of that relaxation, 0.25 eV is the correction for the cell's size, mostly for the ions' polarisation beyond it. The motion and its forces are only those within the cell. By the forces that set off that motion, the phonons' mean energy is 58 meV, and so the Huang–Rhys factor is 9.2. That makes the band 0.42 eV wide at half its height in the cold, and 0.46 eV at 300 K. The two states' parabolas cross 0.55 eV up, which is the classical barrier to capture without light. Any error in HSE06's gap passes into these energies. Stiff modes rule the phonons' mean energy, so the Huang–Rhys factor is a lower bound. In our tests in GaN, this method's emission peaks were 0.15 to 0.9 eV too low.", "At a charge of 0 or above, the vacancy's holes can bond the anions around it in many ways. So further starting structures brought those anions together, or moved one towards the empty site. The most promising new structures, if any, were also relaxed in r²SCAN, and count where it finds them clearly lower. A still lower one isn't ruled out. That near the valence-band top, and at so high a charge, (+4/+3) may not lie in the gap at all, given the error of the correction for the cell's size.", "The closed shell at a charge of +2 came out unstable beside a stable open one, from whose structure it wasn't started. So a lower form or spin of it may have been missed, and its energy and levels aren't settled.", "These numbers aren't settled, and are only for information. The charges that came out stable are +4, +3, 0, −1 and −2. With the Fermi level at the valence-band top, the formation energy came out at 2.21 eV at a charge of +2. Counted from the valence-band top, the runs put the level (+3/0) at 0.74 eV.", "With the Fermi level at the valence-band top, the formation energy is 3.81 eV at a charge of +1. By these runs that charge is never stable.", "The size correction reaches 2.2 eV, so the energy at a charge of +4 is less sure. The level (+4/+3) lies inside r²SCAN's own valence band, and would leave the gap if it moved with that edge to HSE06's. Its structure at a charge of +2 isn't described here, and may differ by bonds that are broken or made. Each charge's spin was chosen at a k-point that splits degenerate levels, and in PBEsol unless another came close there, so a higher one may be the true one. Only the nearest neighbours are listed, so longer bonds may be left out. HSE06 often makes so wide a gap too narrow, by a few tenths of an eV or, in the widest, by over 2 eV, so levels may lie further from one edge or both than is given, and one just inside the true gap may be missed. The edges' error also passes into the formation energies of charged states, and of those with a shallow or localised carrier."], "on_the_method": {"known_error": "This sort of defect wasn't checked systematically, but donors' levels deeper than 0.1 eV were 0.4 eV from measured ones on average, and anion vacancies' 0.6 eV; formation energies were 0.5 eV off for Schottky and Frenkel pairs, nearly all in halides, and a like calculation of neutral oxygen vacancies was 0.8 eV off."}}, "run_times": {"this_property": ["Our DFT code, r²SCAN single point (10 atoms, 75 k-points): 5 s on 4 vCPUs (Intel Xeon 6975P-C).", "Our DFT code, HSE06 single point with band energies (10 atoms, 75 k-points, bands at 6 k-points): 44 s on 16 vCPUs (AMD EPYC).", "Our DFT code, r²SCAN single point with band energies (10 atoms, 6×6×6 k-mesh, bands at 4 k-points): 7 s on 4 vCPUs (Intel Xeon 6975P-C).", "Our DFT code, r²SCAN DFPT Γ-point phonons, permittivity and Born charges with their ground state (10 atoms, 5×5×5 k-mesh, further k-points of its own for the field's response): 14 s on 16 vCPUs (AMD EPYC).", "pydefect, finite-size charge corrections, 31 runs: 2 to 5 s each on 4 vCPUs, summing to 77 s.", "Its runs, timed or not, include those on the perfect crystal, and any on an element, but not those behind its hull of competing phases."]}}